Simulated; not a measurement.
{"material": "amorphous Ti₀.₈Zr₀.₂O₁.₂₂N₀.₅₂ on 4H-SiC", "family": "amorphous insulators on GaN and silicon carbide", "design": {"channel": "4H-SiC", "host": "Ti", "guest": "Zr", "share": 0.2, "nitrogen": 0.3}, "what": "band alignment of amorphous Ti₀.₈Zr₀.₂O₁.₂₂N₀.₅₂ on 4H-SiC(0001)", "method": "The line-up is the mean of 10 stacks in r²SCAN, and the insulator's edges are the median of 6 vibrating cells in dielectric-dependent PBE0. All were quenched with the learned potential PET-MAD. The channel's edges are HSE06's, with spin–orbit coupling. The code is our DFT code, but for the channel's lattice and spin–orbit shift and the permittivity, which are VASP's. The interfaces are abrupt, with no interlayer. A stack has a gap if r²SCAN gives it over 0.3 eV at its one k-point. The others are averaged in, and the barriers are unsound if they are the majority. The optical permittivity is from r²SCAN in VASP.", "check_against_measurements": {"summary": "Barriers for holes were compared with 18 photoemission values from three groups, mostly of simple oxides on GaN. A change of insulator within one group's values was 0.63 eV off, against 1.03 eV for predicting no change, but among the metal oxides alone it was hardly better than predicting no change. Barriers for electrons failed the same check (1.6 eV off, no better than no change), and oxynitrides, the interface's own dipole and the other properties are unchecked.", "properties": {"barrier for holes": {"bar": "missed, with an error in a change of 0.63 eV, where 0.5 was allowed and predicting no change gives 1.03", "least_change_taken_as_resolved": "0.65 eV"}}, "failed": {"barrier for electrons": "an error in a change of 1.63 eV, against a bar of 0.50 and 1.60 for predicting no change"}}, "known_limit": "Against 12 measured cases on GaN and SiC, ten of this method's conduction edges were within about 0.8 eV, as often high as low. MgO's was about 3 eV too low, and that of an oxide of Al and Ti 1.5 eV too high. So a change in the barrier for electrons between insulators was no better than predicting none.", "caveats": ["By our own rule, a cell is partly crystallised if its cations' strongest Bragg peak is over half a perfect crystal's. Glassy ones have 0.15 to 0.4 of it, and some lie between.", "The hybrid's gaps of these glasses can miss those of real films by about 2 eV either way. Silica's is 9.9 eV against a measured 8.9 (Afanas'ev and Stesmans, 2000), and MgO's barriers on GaN are 2.3 eV for holes and 0.1 for electrons, against a measured 1.2 and 2.8 (Supardan and colleagues, 2019)."], "percent_of_stacks_with_a_gap": 100.0, "channel_gap_ev": 3.137, "values": {"electron_barrier_ev": -0.726, "hole_barrier_ev": 0.851, "insulator_gap_ev": 3.262}, "standard_errors_of_sampling": {"electron_barrier_ev": 0.083, "hole_barrier_ev": 0.068, "insulator_gap_ev": 0.111}, "partly_crystallised_but_counted_with_the_rest": {"stacks": "1 of 10", "cells_of_the_glass": "0 of 6"}, "definitions": "The barrier for holes is the channel's valence edge less the insulator's, and that for electrons is the insulator's conduction edge less the channel's. By our own rule, the glass's valence edge passes over one filled level for every 20 anions, which in oxides usually puts it 0.2 to 0.7 eV under the highest, and with nitrogen can put it further. Its conduction edge passes over up to as many empty levels that are spread over fewer than ten atoms.", "run_times": ["r²SCAN and HSE06 on the channel's crystal in our DFT code (8 atoms): 8 s on 16 vCPUs (Intel Xeon).", "melt, quench and vibrations of the glass with PET-MAD, 6 runs (107 atoms): 1,417 to 2,162 s each on 4 vCPUs (AMD EPYC).", "r²SCAN relaxation of the glass in our DFT code, 6 runs (107 atoms): 285 to 845 s each on 16 vCPUs (Intel Xeon).", "levels of the glass in our DFT code, once with HSE06 and twice with dielectric-dependent PBE0, 6 runs (107 atoms): 449 to 634 s each on 16 vCPUs (Intel Xeon).", "melt and quench of the insulator on the channel with PET-MAD, 10 runs (277 atoms): 744 to 2,026 s each on 16 vCPUs (AMD EPYC).", "r²SCAN relaxation of the stack in our DFT code, 10 runs (373 atoms): 238 to 702 s each on 16 vCPUs (Intel Xeon)."]}